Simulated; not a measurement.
{"what": "Modifying a surface, as before an etch: added Cl, on bare tetragonal W₂N(001), of the β-Mo₂N type", "coverage": "8 Cl atoms in the cell, which is 5.5 per nm², or 1 for each (1×1) cell of the unreconstructed face", "series": "The coverage changes, through 1, 4, 8, 12, 16 and 24 in the cell.", "method": "Plane-wave PAW DFT in our DFT code, with a smooth cutoff centred on 570 eV, a Γ-centred 3×3 mesh, a dipole correction, and Gaussian smearing of 0.2 eV, extrapolated to zero. Slabs and gases were relaxed in r²SCAN+rVV10. RPBE and rev-vdW-DF2 are single points on the r²SCAN+rVV10 structures and lattice, and of those only rev-vdW-DF2 has dispersion. The cell keeps the untreated lattice, so a modified layer can be strained. Energies have no zero-point, thermal or spin–orbit terms, and none is a barrier. Each slab's energy had a search for lower electronic states, spin-polarised ones included. Each gas is the lowest of a few shapes, in each functional's own lowest spin, which needn't be the measured ground state.", "starting_surface": "W₆₄N₃₂, over 146.5 Å². The slab was cut from the bulk crystal, with 4 atomic layers. The lowest 2 are held at the bulk's places. The best arrangements from annealing with the learned potential PET-MAD-S were at most 0.01 eV lower in DFT. This ordered crystal is a model of the cubic phase, whose N atoms are disordered.", "search": "Basin hopping with short anneals, on the learned potentials PET-MAD-XS and PET-MAD-S (1.6), which have no spin, tried 15,057 structures, with the added atoms on the surface, in its bonds and beneath it. The surface's own atoms could move, but none was added or lost. A structure didn't count if a molecule had come off, if two like added atoms had bonded, if one lay among the held atoms, or if it stood over 6 Å above the starting top. DFT calculated 16 of them and relaxed 2, with PET-MAD-S choosing the optimiser's steps. The lowest in this cell needn't be the real surface's form, nor one that it can reach.", "known_errors": "This surface's values haven't been checked against measurements. On elemental metals, r²SCAN+rVV10 overbound 14 measured adatoms by a mean 12% of their bonds (0.41 eV), and RPBE erred by 5%. Against nine measured enthalpies of reactions among main-group gases, the bare electronic energies were off by a mean 2% (0.16 eV) in r²SCAN+rVV10, 8% in RPBE, 5% in rev-vdW-DF2 and 2% in HSE06. Against four of tungsten's fluorides, which also lack spin–orbit coupling, r²SCAN+rVV10 overbound by a mean 7% (0.9 eV). Removal energies haven't been checked against measurements, and aren't etch rates. They can jump by several eV between coverages, with how well the hole heals. Of about 1,600 whose remaining atoms another calculation also reached, a fifth were over 10% lower with the rest in its lowest known form. RPBE's removal energies can be far below the others'. In one test each on Si, TiN and HfO₂, relaxing the slabs in RPBE at its own volume raised them by 1, 5 and 19% (up to 0.65 eV), which closed under a fifth of that difference. A second search, twice as hard and from another seed, ended over 0.05 eV a cell above or below the first in 3 of 78 plain overlayers, and in 33 of 76 rebuilt layers. Those 33 differed by a median 3% of the mean reaction energy (0.04 eV), and four by over 10%. On the same structures and one k-point, VASP differed from our DFT code by a mean 0.7% in both 173 reaction energies (0.01 eV) and 100 removal energies (0.03 eV).", "doubts": ["Some of these results are doubtful; see the notes after them."], "lowest_structure_in_r²SCAN+rVV10": "The added atoms lie on the surface, and break none of its back bonds.", "reaction_energies_eV (negative is downhill)": [{"reaction": "1/2 Cl₂(g) → Cl(surface)", "mean_from_the_starting_surface": {"r²SCAN+rVV10": -3.19, "RPBE": -2.39, "rev-vdW-DF2": -2.87}, "methods_on_its_sign": "they agree", "mean_from_4_to_8_in_the_cell": {"r²SCAN+rVV10": -3.16, "RPBE": -2.34, "rev-vdW-DF2": -2.87}}, {"reaction": "Cl(g) → Cl(surface)", "mean_from_the_starting_surface": {"r²SCAN+rVV10": -4.5, "RPBE": -3.68, "rev-vdW-DF2": -4.28}, "methods_on_its_sign": "they agree"}, {"reaction": "HCl(g) → Cl(surface) + 1/2 H₂(g)", "mean_from_the_starting_surface": {"r²SCAN+rVV10": -2.23, "RPBE": -1.48, "rev-vdW-DF2": -2.01}, "methods_on_its_sign": "they agree"}], "taking_off_an_atom": {"about": "The energy to take one atom of the surface into the gas, alone or with ligands from within 5 Å. PET-MAD-S ranked up to 12 unlike atoms that have enough within that reach, mostly with only their own and the nearest others, and DFT relaxed what the easiest of those left behind. That had no further search, so each value is an upper bound on its reaction's energy in this cell. A lone atom was taken from a modified site. Bonds and moves are net changes, since a like atom can drop into the hole. Only these products were tried.", "from_this_surface": [{"leaves_as": "W(g)", "its_unpaired_electrons_in_r²SCAN+rVV10": 6, "energy_eV": {"r²SCAN+rVV10": 8.28, "RPBE": 7.34, "rev-vdW-DF2": 8.78}, "methods_on_the_sign": "they agree", "bonds_cut": {"W–N": 3, "W–Cl": 1}, "net_bonds_gained_by_the_rest": {"W–Cl": 1}, "atoms_tried": 2, "largest_move_of_the_rest_Å": 1.17, "doubts": ["Some of these results are doubtful; see the notes after them."], "notes_on_the_results": {"doubts": ["It's magnetic in r²SCAN+rVV10 (4.3 μB over all atoms) but hardly or not at all in RPBE, so that may be r²SCAN's known excess of magnetism.", "In r²SCAN+rVV10 the program warned of: unconfirmed state.", "In RPBE the program warned of: unconfirmed state.", "In rev-vdW-DF2 the program warned of: unconfirmed state."]}}], "from_the_starting_surface": [{"leaves_as": "W(g)", "its_unpaired_electrons_in_r²SCAN+rVV10": 6, "energy_eV": {"r²SCAN+rVV10": 8.07, "RPBE": 7.47, "rev-vdW-DF2": 8.79}, "methods_on_the_sign": "they agree", "bonds_cut": {"W–N": 3}, "atoms_tried": 3, "largest_move_of_the_rest_Å": 0.22, "doubts": ["Some of these results are doubtful; see the notes after them."], "notes_on_the_results": {"doubts": ["It's magnetic in r²SCAN+rVV10 (3.2 μB over all atoms) but hardly or not at all in RPBE, so that may be r²SCAN's known excess of magnetism."]}}]}, "the_modified_layer": {"about": "All in r²SCAN+rVV10, as means over each group. For the surface's own atoms, two numbers are the values before and after the modification. Bonds are judged by distance. A back bond joins two of the starting surface's atoms, other than H and terminal groups, and counts as broken once it's 25% longer or another atom has gone into it. ICOHP (more negative for a stronger covalent bond, and not a bond energy) and the bond order ICOBI come from our DFT code's own, still provisional projection, and compare only between bonds of the same elements. Bader's charges are left out where their basins are in doubt. Löwdin's depend on the projection, and show only trends.", "added_atoms": [{"atoms": "8 Cl, bonded to 2 W", "height_over_those_Å": 2.05, "Bader_charge_e": -0.6, "Löwdin_charge_e": -0.28, "Cl–W": {"length_Å": 2.537, "range_Å": [2.47, 2.6], "ICOHP_eV": -2.69, "ICOBI": 0.41}}], "lowest_and_highest_added_atom_over_the_starting_top_Å": [1.75, 1.75], "mean_distance_to_the_nearest_like_added_atom_Å": {"Cl": 3.83}, "the_surface's_atoms": [{"atoms": "16 W, bonded to 1 Cl of the added atoms", "rise_Å": 0.01, "Bader_charge_e": [0.82, 1.09], "change_of_Löwdin_charge_e": 0.1, "back_bonds_an_atom": {"before": 3.5, "kept": 3.5}, "kept_back_bonds": {"to": "N, W", "length_Å": [2.292, 2.294], "ICOHP_eV": [-3.73, -3.76], "ICOBI": [0.6, 0.592]}}], "broken_back_bonds_in_the_cell": 0, "the_cell's_net_and_summed_absolute_moments_μB": {"before": [0.0, 3.0], "after": [-0.0, 3.9], "note": "3.7 of that last sum lies on the held atoms at the slab's back, and not in the modified layer."}}, "levels_eV": {"work_function_before_and_after": {"r²SCAN+rVV10": [3.89, 4.78], "RPBE": [3.71, 4.57], "rev-vdW-DF2": [4.19, 4.89]}, "its_change": {"r²SCAN+rVV10": 0.89, "RPBE": 0.86, "rev-vdW-DF2": 0.69}}, "other_structures": {"others_that_r²SCAN+rVV10_relaxed_to_within_0.01_to_0.2_eV_a_cell": 0, "some_with_other_sites_or_bonds (which needn't be the next lowest)": [{"r²SCAN+rVV10_energy_above_this_one_eV_a_cell": 1.01, "added_atoms": "6 Cl bonded to 2 W; 2 Cl bonded to 1 W. Broken bonds of the surface's own: 3."}]}, "structure": {"about": "Relaxed in r²SCAN+rVV10, in Cartesian Å, and without its 48 deepest atoms.", "cell": [[12.103, 0.0, 0.0], [0.0, 12.103, 0.0], [0.0, 0.0, 26.0]], "added": ["Cl 9.03 7.16 10.10", "Cl 2.98 1.11 10.10", "Cl 9.12 10.99 10.10", "Cl 3.07 4.94 10.10", "Cl 1.11 9.03 10.10", "Cl 7.16 2.98 10.10", "Cl 10.99 3.07 10.10", "Cl 4.94 9.12 10.10"], "others": ["N 6.05 12.10 8.42", "N 0.00 6.05 8.42", "N 0.00 0.00 8.42", "N 6.05 6.05 8.42", "W 4.69 10.60 8.13", "W 7.41 1.50 8.13", "W 10.60 10.74 8.13", "W 1.50 1.36 8.13", "W 4.55 4.69 8.13", "W 7.55 7.41 8.13", "W 10.74 4.55 8.13", "W 1.36 7.55 8.13", "N 3.03 3.03 7.98", "N 9.08 9.08 7.98", "N 9.08 3.03 7.98", "N 3.03 9.08 7.98", "W 1.64 4.55 7.96", "W 7.69 10.60 7.96", "W 4.41 1.51 7.96", "W 10.46 7.56 7.96", "W 7.56 4.41 7.96", "W 1.51 10.46 7.96", "W 10.60 1.64 7.96", "W 4.55 7.69 7.96", "W 9.05 12.10 6.34", "W 12.10 3.00 6.34", "W 3.00 6.04 6.34", "W 6.04 9.05 6.34", "W 3.05 0.01 6.34", "W 6.06 3.05 6.34", "W 9.10 6.06 6.34", "W 0.01 9.10 6.34", "W 12.10 6.05 6.19", "W 6.05 12.10 6.19", "W 6.05 6.05 6.19", "W 0.00 12.10 6.19", "N 4.54 4.52 6.09", "N 10.59 10.57 6.09", "N 1.52 1.53 6.09", "N 7.58 1.52 6.09", "N 10.57 4.54 6.09", "N 1.53 7.57 6.09", "N 4.52 10.59 6.09", "N 7.57 7.58 6.09", "W 3.03 3.03 5.92", "W 9.08 9.08 5.92", "W 9.08 3.03 5.92", "W 3.03 9.08 5.92"]}, "notes_on_the_results": {"doubts": ["It's magnetic in r²SCAN+rVV10 (3.9 μB over all atoms) but hardly or not at all in RPBE, so that may be r²SCAN's known excess of magnetism.", "In r²SCAN+rVV10 the program warned of: unconfirmed state.", "In RPBE the program warned of: unconfirmed state.", "In rev-vdW-DF2 the program warned of: unconfirmed state.", "Of the starting surface: It's magnetic in r²SCAN+rVV10 (3.0 μB over all atoms) but hardly or not at all in RPBE, so that may be r²SCAN's known excess of magnetism."]}, "run_times": ["r²SCAN+rVV10 relaxation of the starting surface in our DFT code, with other functionals' single points (96 atoms): 5,191 s on 16 vCPUs (AMD EPYC).", "r²SCAN+rVV10 relaxations of a gas in our DFT code, with other functionals' single points, 5 runs (1 to 2 atoms): 29 to 565 s each on 8 vCPUs (AMD EPYC).", "relaxations with the treatment undone, on the learned potential PET-MAD-S (1.6): 36 s on 32 vCPUs (AMD EPYC 9755).", "r²SCAN+rVV10 relaxations of the surfaces that products leave behind, in our DFT code, with other functionals' single points, 2 runs (95 to 103 atoms): 3,436 to 6,959 s each on 32 vCPUs (AMD EPYC, Intel Xeon 6975P-C).", "basin hopping on the learned potentials PET-MAD-XS and PET-MAD-S (1.6), 2 runs (104 atoms): 1,250 to 1,498 s each on 16 vCPUs (AMD EPYC).", "r²SCAN+rVV10 relaxations of a coverage's candidates in our DFT code, with other functionals' single points (104 atoms): 13,857 s on 32 vCPUs (AMD EPYC)."]}